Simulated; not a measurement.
{"formula": "C6H14N8O2", "space_group": "C2/c", "property": "spin–orbit splittings at the band edges", "method": {"name": "r²SCAN with spin–orbit coupling", "program": "dft", "known_error": "In our tests on 11 semiconductors with no atom heavier than tellurium, r²SCAN's split-off energies were typically 5% under the measured ones (in Carrier and Wei, arXiv:cond-mat/0403409), while its gaps are usually too narrow, and its spin splittings have had only one test against measurement (Sakano et al., arXiv:1205.3005)."}, "notes": ["The bands, and so the gap, were made self-consistent with spin–orbit coupling, with no atom moved.", "The crystal has an inversion, which with time reversal keeps every level twofold, so no band's spins are split.", "Coordinates of k are in the reciprocal axes of the conventional cell.", "The remaining notes are on the crystal's structure and ground state.", "In a crystal of molecules, the gap in r²SCAN+rVV10 was typically 35 to 45% narrower than by G₀W₀ in our tests."], "values": {"r²SCAN_gap_without_the_coupling_eV": 5.41, "r²SCAN_gap_with_the_coupling_eV": 5.41, "valence_top_at": "near k = (0.19, 0, 0.17)", "conduction_bottom_at": "near k = (0.56, 0, −0.67)", "valence_spin_splitting_meV": 0, "valence_spin_splitting_coefficient_α_eV_Å": 0, "conduction_spin_splitting_meV": 0, "conduction_spin_splitting_coefficient_α_eV_Å": 0}, "structure": {"cell": {"a": 6.575, "b": 11.485, "c": 13.957, "beta": 101.18}, "sites": [["C", "8f", 0.2128, 0.1604, 0.3806], ["C", "8f", 0.2226, 0.0352, 0.3575], ["C", "8f", 0.2526, 0.3152, 0.5101], ["H", "8f", 0.0616, 0.1948, 0.3446], ["H", "8f", 0.1063, 0.355, 0.4742], ["H", "8f", 0.1247, 0.1438, 0.5211], ["H", "8f", 0.1726, 0.2936, 0.6523], ["H", "8f", 0.2109, 0.3089, 0.8859], ["H", "8f", 0.235, 0.4641, 0.7934], ["H", "8f", 0.2546, 0.0807, 0.0453], ["O", "8f", 0.1999, 0.3941, 0.8864], ["N", "8f", 0.2082, 0.0543, 0.9157], ["N", "8f", 0.2249, 0.1509, 0.8627], ["N", "8f", 0.2469, 0.0081, 0.7712], ["N", "8f", 0.2482, 0.1242, 0.7757]], "relaxed_in": "r²SCAN+rVV10", "starting_structure": "a measured one from the Crystallography Open Database"}, "ground_state": {"method": "r²SCAN+rVV10", "program": "dft", "energy_above_hull_meV_per_atom": 208, "magnetic_order": "none"}, "notes_on_the_results": {"notes": ["Without the coupling, neither edge is a threefold level that lies clear of the other bands, so no split-off energy is given.", "The remaining notes are on the crystal's structure and ground state.", "Its volume ends 8% smaller than in the measured structure from which it began. The calculation leaves out thermal and zero-point expansion."]}, "run_times": {"this_property": ["r²SCAN single point, 2 runs (60 atoms): 6 s (24 k-points) and 9 s (80 k-points) on 16 vCPUs (AMD EPYC).", "r²SCAN single point with band energies, 2 runs (60 atoms, 24 k-points): 14 s (bands at 33 k-points) and 24 s (bands at 68 k-points) on 16 vCPUs (AMD EPYC).", "r²SCAN+SOC single point with band energies (60 atoms, 24 k-points, with a search for the band edges over many further k-points): 22 s on 16 vCPUs (AMD EPYC).", "Together these used 20 vCPU-minutes."]}}